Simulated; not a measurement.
{"formula": "Ni4PdIn", "space_group": "F-43m", "property": "optical response and colour of a metal", "method": {"name": "r²SCAN", "program": "dft", "known_error": "In our tests on 21 metals, its reflectance near 633 nm missed the measured one by 4 percentage points in the median, but by 19 to 28 in copper, TiN and AuAl₂, and in an earlier test by 38 in VN."}, "notes": ["The spectrum is that of independent particles, without local fields or spin–orbit coupling. The free electrons' damping isn't calculated, but taken as 0.1 eV. The transitions between bands are smeared by 0.1 eV, and their lifetimes, which would smooth peaks and dips, are left out.", "A reflectance is a flat surface's at normal incidence, and the colour is that of its mirror reflection in daylight. They and ε are means over polarisations. The film is free-standing and has that mean ε, and the sunlight is AM1.5G. The sphere is far smaller than the wavelength, and a value for a range is a mean over photon energy.", "These are the figures of the magnetic order that is given, and can change much with that order. The plasma energy and colour can be far off if the moments are false.", "The lowest plasmon is taken as the first energy at which ε₁ rises through zero with an ε₂ under 2, or under 5 if that zero is sharp."], "caution": "The crystal's structure or ground state is in some doubt; see the notes after the results.", "values": {"unscreened_plasma_energy_of_free_electrons_eV": 5.24, "lowest_plasmon_eV": null, "interband_onset_eV": null, "reflectance_percent": {"450 nm": 56, "550 nm": 60, "633 nm": 63, "650 nm": 64}, "permittivity_at_633_nm": {"ε1": -8.5, "ε2": 17}, "interband_ε2": {"0.5 eV": 77, "0.75 eV": 44, "1 eV": 34, "1.25 eV": 27, "1.5 eV": 24, "2 eV": 17, "3 eV": 11, "5 eV": 7.2}, "plasmonic_quality_−ε1/ε2_at_633_nm": 0.49, "colour_CIELAB": {"L*": 82, "a*": 0, "b*": 3, "C*": 3}, "sunlight_absorbed_by_an_opaque_piece_percent": 33, "daylight_through_a_10_nm_film_percent": 26, "absorption_of_a_small_sphere_in_water_um2_per_um3": {"400 to 700 nm": 19, "700 to 1350 nm": 4.6}, "mean_interband_ε2_from_800_to_2500_nm": 37}, "structure": {"cell": {"a": 6.726}, "sites": [["Ni", "16e", 0.6254, 0.6254, 0.6254], ["Pd", "4a", 0, 0, 0], ["In", "4c", 0.25, 0.25, 0.25]], "relaxed_in": "r²SCAN", "starting_structure": "a calculated one from the Alexandria database"}, "ground_state": {"method": "r²SCAN", "program": "dft", "energy_above_hull_meV_per_atom": 128, "magnetic_order": "ferromagnetic"}, "notes_on_the_results": {"notes": ["The mean ε₁ first rises through zero at 4.56 eV, but with an ε₂ of 5.5 that is too damped to count as a plasmon. The mean ε has no plasmon up to 24 eV.", "Up to 8 eV, the mean ε₂ of the transitions between bands has a local peak of 8.4 at 5.3 eV. It is already over 1 at 0.3 eV, the lowest energy that is looked at, so no onset is given.", "Between 0.5 and 5 eV, a small sphere of it in water absorbs with its most prominent peak at 4.23 eV, where its cross-section for each volume is 75 μm² per μm³ and ε is −1.8 + 5.5i. The sphere's plasmon needs ε₁ near −3.5 and a small ε₂.", "The remaining notes are on the crystal's structure and ground state.", "DFT often gives a metal weak moments that the real one lacks, so this one's may not be real."]}, "run_times": {"this_property": ["r²SCAN single point with independent-particle optics (6 atoms, 11×11×11 k-mesh, 104 bands, k·p interpolation between the k-points, spin-polarised): 1.9 min on 4 vCPUs (Intel Xeon)."]}}